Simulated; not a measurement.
{"formula": "CaNiPdP2", "space_group": "I-4m2", "property": "Bader charges", "method": {"name": "r²SCAN, with Bader's analysis of the density", "program": "our DFT code", "known_error": "In our tests on over 100 crystals, our DFT code's and VASP's mean charges of an element differed by 0.01 e in the median, and by about 0.3 e at most, in perchlorates, where our DFT code's match a calculation with all the electrons."}, "notes": ["A Bader charge is not an oxidation state: in a salt it's usually smaller, and in an alloy it also counts how the atoms share the space.", "Our own script averages the atoms' charges, and gives any maximum of the density on a bond between two like atoms of a non-metal or metalloid to those atoms.", "Electrons between the atoms, as in an electride, count as an atom's unless the density has a maximum there."], "values": {"mean_charges_e": {"Ca": 1.4, "Ni": 0.09, "Pd": -0.33, "P": -0.58}, "mean_basin_volumes_Å3": {"Ca": 12.4, "Ni": 12.7, "Pd": 17.0, "P": 17.5}}, "structure": {"cell": {"a": 4.025, "c": 9.533}, "sites": [["Ca", "2a", 0, 0, 0], ["Ni", "2c", 0, 0.5, 0.25], ["Pd", "2d", 0, 0.5, 0.75], ["P", "4e", 0, 0, 0.3831]], "relaxed_in": "r²SCAN", "starting_structure": "a calculated one from the Open Quantum Materials Database"}, "ground_state": {"method": "r²SCAN", "program": "our DFT code", "energy_above_hull_meV_per_atom": 49, "magnetic_order": "none"}, "run_times": {"this_property": ["Our DFT code, r²SCAN single point with Bader charges (5 atoms, 1,152 k-points): 18 s on 4 vCPUs (AMD EPYC)."]}}